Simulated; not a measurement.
{"material": "amorphous Hf₇₇Zr₁₄Ta₉ oxide", "family": "amorphous high-κ oxides", "design": {"base": "Hf", "second": "Ta", "second_percent": 9, "third": "Zr", "third_percent": 14, "fourth": null, "fourth_percent": 0, "nitrogen": 0}, "nominal_atomic_percent": {"Hf": 25.29, "O": 67.16, "Ta": 2.96, "Zr": 4.6}, "method": "One cell of this glass, which learned potentials quenched from the melt and DFT then relaxed. One cell's values scatter about the glass's. Springs kept the hot anions from pairing. So fast a quench leaves more disorder than a real glass has, and the composition may really crystallise or unmix. VASP then calculated the cells in r²SCAN+rVV10 at one k-point, without spin. A cell counts as relaxed if no force is over 0.15 eV/Å. A learned potential proposes how the ions follow a strain or a field, and directions in which it slides are pinned. That can leave one cell's modulus a fifth too high. The moduli are Voigt's averages, an upper bound. Neighbours are counted within 1.32 times the cation's usual distance to its three nearest anions, and their means are over the cations. The mean bond length averages each kind of bond's median. The formation energy is from the elements' crystals and molecules, whose runs had their own cutoff and k-meshes, with no correction. The electrons' responses are plain r²SCAN's. The spectrum is of independent electrons on a finer mesh, with the empty bands raised by HSE06's shift. Tauc's line is fitted where α is 30,000 to 200,000 per cm, and no gap is given where it ends well below the cells' lowest transitions. The index is at 633 nm, from ε∞ in a finite field, with that spectrum's dispersion.", "check_against_measurements": {"summary": "Against measurements on dense films and bulk glasses of oxides and oxynitrides, this method's mean error, and its root-mean-square error in a change, were: density 1% low and 5% (45 cases); Young's modulus 18% low and 21% (29 cases); index 1% high and 3% (34 cases); dielectric constant κ 3% low and 37% (76 cases); Tauc gap 13% low and 23% (31 cases, and 1 with no value). Over amorphous materials of all sorts, they were 1% high and 2% for 50 bond lengths, and 1% high and 13% for 53 coordination numbers. No formation energy or thermal conductivity was compared.", "properties": {"density": {"bar": "met", "least_change_taken_as_resolved": "12%"}, "Young's modulus": {"bar": "missed, with an error in a change of 21% (23% among films), against a bar of 11% and 64% for predicting no change", "least_change_taken_as_resolved": "26%"}, "refractive index": {"bar": "missed, with an error in a change of 4.1% among films, against a bar of 3.5% and 19% for predicting no change", "least_change_taken_as_resolved": "7%"}, "dielectric constant κ": {"bar": "missed, with an error in a change of 37% (45% among films), against a bar of 15% and 90% for predicting no change", "least_change_taken_as_resolved": "57%"}, "Tauc gap": {"bar": "missed, with an error in a change of 23%, against a bar of 9% and 39% for predicting no change", "least_change_taken_as_resolved": "26%"}, "mean bond length": {"bar": "missed, with an error in a change of 2.7% among films, against a bar of 2% and 22% for predicting no change", "least_change_taken_as_resolved": "4%"}, "mean coordination number": {"bar": "missed, with an error in a change of 13% (15% among films), against a bar of 10% and 69% for predicting no change", "least_change_taken_as_resolved": "17%"}}}, "atoms_in_the_cell": {"Hf": 25, "O": 68, "Ta": 4, "Zr": 4}, "density_g_per_cm3": 9.038, "youngs_modulus_gpa": 136.53, "mean_coordination": 6.394, "mean_bond_length_angstrom": 2.1, "formation_energy_ev_per_atom": -3.631, "static_dielectric_constant": 20.831, "refractive_index": 2.14, "tauc_gap_ev": 4.925, "bulk_modulus_gpa": 124.367, "shear_modulus_gpa": 51.832, "electronic_dielectric_constant": 4.434, "hse06_gap_between_levels_at_gamma_ev": 4.815, "failures": [], "structure_from_the_learned_potential": {"cubic_cell_side_angstrom": 10.71, "positions_angstrom": {"Hf": [[10.379, 2.292, 9.933], [2.248, 1.671, 1.435], [1.874, 4.862, 5.955], [1.9, 7.886, 7.011], [5.092, 10.258, 0.381], [4.872, 6.637, 7.882], [3.839, 9.103, 4.021], [10.228, 5.21, 8.477], [6.393, 1.794, 5.116], [6.63, 9.578, 6.61], [2.989, 2.158, 4.611], [5.964, 2.395, 1.986], [2.85, 7.123, 10.425], [0.87, 10.322, 4.434], [7.441, 7.781, 9.499], [9.432, 7.262, 5.854], [7.836, 4.482, 6.371], [10.044, 10.205, 7.847], [2.819, 1.211, 7.571], [7.275, 4.541, 10.382], [8.309, 5.543, 2.7], [6.08, 1.961, 8.747], [2.757, 3.772, 9.225], [5.804, 7.444, 2.021], [9.367, 2.371, 2.475]], "O": [[4.882, 9.342, 2.312], [2.219, 9.198, 5.532], [2.298, 5.582, 3.538], [7.047, 3.556, 8.088], [3.665, 5.543, 9.245], [1.575, 1.084, 5.845], [7.47, 8.307, 2.721], [4.165, 1.357, 6.113], [6.334, 3.837, 5.147], [4.932, 9.177, 5.674], [6.707, 0.261, 9.798], [7.43, 6.304, 0.84], [9.775, 4.195, 2.906], [6.076, 5.927, 6.429], [0.317, 2.319, 1.143], [6.657, 0.411, 1.505], [8.673, 6.183, 7.396], [4.205, 2.508, 8.567], [1.518, 10.18, 8.047], [10.398, 1.379, 3.956], [2.436, 3.086, 2.861], [2.443, 0.518, 3.4], [1.271, 5.933, 7.74], [7.923, 8.451, 5.524], [3.257, 7.92, 8.48], [6.079, 8.445, 0.127], [8.659, 5.718, 4.8], [3.878, 0.01, 9.224], [3.606, 4.053, 5.216], [9.434, 6.639, 9.75], [4.11, 6.324, 1.123], [6.567, 0.877, 7.083], [0.791, 4.022, 9.551], [8.66, 1.936, 0.456], [9.975, 4.058, 6.84], [9.073, 3.966, 9.707], [0.741, 6.594, 5.329], [1.89, 8.702, 3.11], [8.275, 9.257, 8.135], [8.732, 8.873, 0.121], [3.413, 8.956, 0.224], [4.805, 4.183, 2.585], [1.843, 1.555, 9.696], [1.433, 6.482, 1.043], [0.962, 3.348, 5.038], [9.866, 6.918, 2.24], [6.018, 2.987, 10.581], [10.371, 1.664, 7.823], [9.853, 0.234, 9.803], [10.224, 8.695, 4.231], [1.469, 10.576, 0.896], [4.222, 1.278, 1.078], [6.989, 10.613, 4.759], [10.633, 8.312, 7.21], [4.42, 7.25, 3.716], [2.858, 3.642, 0.531], [6.444, 5.954, 3.339], [1.108, 8.384, 9.953], [6.387, 6.014, 9.215], [4.909, 1.835, 3.707], [2.156, 3.228, 7.34], [8.453, 2.51, 5.69], [5.97, 8.283, 8.099], [7.495, 3.925, 1.666], [9.19, 10.651, 2.097], [3.425, 6.419, 6.289], [9.935, 0.068, 5.928], [7.484, 2.045, 3.312]], "Ta": [[2.147, 10.127, 9.938], [8.272, 0.069, 0.406], [3.174, 4.77, 2.038], [10.329, 2.191, 5.927]], "Zr": [[0.916, 7.049, 3.297], [5.031, 5.488, 4.77], [8.356, 9.633, 3.727], [10.318, 7.644, 0.409]]}}, "structure_relaxed_by_dft": {"cubic_cell_side_angstrom": 10.685, "positions_angstrom": {"Hf": [[10.364, 2.284, 9.899], [2.238, 1.666, 1.429], [1.869, 4.86, 5.949], [1.902, 7.876, 7.011], [5.082, 10.232, 0.381], [4.873, 6.622, 7.851], [3.833, 9.103, 4.019], [10.208, 5.199, 8.458], [6.359, 1.793, 5.107], [6.597, 9.56, 6.608], [2.964, 2.166, 4.601], [5.94, 2.386, 1.985], [2.873, 7.097, 10.406], [0.858, 10.291, 4.417], [7.435, 7.752, 9.477], [9.403, 7.262, 5.84], [7.809, 4.485, 6.343], [10.015, 10.18, 7.822], [2.796, 1.198, 7.548], [7.258, 4.522, 10.349], [8.294, 5.528, 2.695], [6.066, 1.964, 8.731], [2.765, 3.766, 9.194], [5.79, 7.437, 2.018], [9.34, 2.363, 2.453]], "O": [[4.885, 9.34, 2.313], [2.208, 9.183, 5.519], [2.313, 5.568, 3.576], [7.037, 3.562, 8.084], [3.678, 5.527, 9.218], [1.549, 1.074, 5.829], [7.476, 8.295, 2.717], [4.145, 1.337, 6.091], [6.316, 3.833, 5.116], [4.894, 9.112, 5.702], [6.691, 0.269, 9.77], [7.423, 6.287, 0.83], [9.757, 4.178, 2.933], [6.069, 5.909, 6.397], [0.319, 2.328, 1.138], [6.647, 0.41, 1.501], [8.653, 6.17, 7.378], [4.19, 2.492, 8.531], [1.504, 10.141, 8.027], [10.363, 1.384, 3.948], [2.43, 3.091, 2.845], [2.421, 0.526, 3.382], [1.293, 5.921, 7.748], [7.897, 8.46, 5.512], [3.27, 7.91, 8.471], [6.076, 8.432, 0.135], [8.633, 5.715, 4.789], [3.867, 0.002, 9.199], [3.601, 4.031, 5.229], [9.416, 6.621, 9.727], [4.137, 6.315, 1.119], [6.544, 0.885, 7.067], [0.796, 3.996, 9.506], [8.644, 1.934, 0.426], [9.976, 4.066, 6.797], [9.061, 3.953, 9.673], [0.727, 6.588, 5.334], [1.896, 8.676, 3.105], [8.251, 9.24, 8.12], [8.717, 8.84, 0.121], [3.409, 8.935, 0.245], [4.784, 4.193, 2.583], [1.841, 1.54, 9.674], [1.472, 6.422, 1.062], [0.987, 3.334, 5.012], [9.853, 6.882, 2.232], [5.991, 2.978, 10.562], [10.342, 1.658, 7.798], [9.857, 0.214, 9.784], [10.191, 8.667, 4.209], [1.454, 10.538, 0.902], [4.207, 1.276, 1.068], [6.887, 10.573, 4.738], [10.6, 8.284, 7.215], [4.408, 7.251, 3.704], [2.849, 3.63, 0.516], [6.434, 5.951, 3.324], [1.125, 8.332, 9.932], [6.371, 5.995, 9.19], [4.88, 1.848, 3.69], [2.145, 3.208, 7.316], [8.415, 2.51, 5.684], [5.962, 8.262, 8.092], [7.49, 3.901, 1.662], [9.182, 10.643, 2.087], [3.41, 6.412, 6.271], [9.889, 0.057, 5.897], [7.467, 2.02, 3.306]], "Ta": [[2.137, 10.089, 9.92], [8.26, 0.062, 0.396], [3.141, 4.77, 2.029], [10.307, 2.199, 5.896]], "Zr": [[0.916, 7.025, 3.304], [5.0, 5.476, 4.736], [8.314, 9.647, 3.727], [10.299, 7.626, 0.417]]}}, "run_times": ["melt and quench on the learned potential PET-MAD-S 1.6 (with VASP's single points, to correct its pressure), 6 runs (97 to 101 atoms): 5,090 to 8,801 s each on 4 vCPUs (AMD EPYC).", "r²SCAN+rVV10 relaxation in VASP, 6 runs (97 to 101 atoms): 425 to 2,297 s each on 16 vCPUs (AMD EPYC).", "r²SCAN response to a field in VASP, 4 runs (97 to 101 atoms): 1,380 to 2,194 s each on 16 vCPUs (AMD EPYC).", "r²SCAN+rVV10 force constants in VASP, 4 runs (97 to 101 atoms): 690 to 942 s each on 16 vCPUs (AMD EPYC, Intel Xeon).", "r²SCAN+rVV10 elastic constants in VASP, 6 runs (97 to 101 atoms): 767 to 1,684 s each on 16 vCPUs (AMD EPYC).", "HSE06 levels in VASP, 4 runs (97 to 101 atoms): 299 to 363 s each on 16 vCPUs (AMD EPYC, Intel Xeon).", "r²SCAN optical spectrum in VASP, 4 runs (97 to 101 atoms): 669 to 1,196 s each on 16 vCPUs (AMD EPYC)."]}